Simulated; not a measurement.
{"film": "amorphous InGaZnO₄ (cooled at 270 K/ps)", "defect": "one added H", "method": "Plane-wave PAW DFT in VASP 6.6.1, with the potentials In_d, Ga_d_GW, Zn, O and H, at 450 eV, in a periodic amorphous cell of about 72 metal atoms, made self-consistent at the one k-point (¼, ¼, ¼). Each run begins with a rough one in PBEsol, which in a charged cell gives a BRMIX warning, as it starts from neutral atoms. Every run is a single point at a structure that r²SCAN relaxed in our DFT code, in a cell that a learned potential had quenched. A defect's structure is a minimum from a search about one site. It needn't be the lowest there, nor its charge the stable one. The cell has one defect for about 100 O, and a uniform background cancels any charge. Its O are matched to the perfect film's by the least movement, which also names any vacant site, and a distance from the defect is from the nearest of that site and its H. r²SCAN and LAK are meta-GGAs, and HSE06 is a screened hybrid. A quadrupole coupling, as NMR sees it, is C_Q = eQV_zz/h, where V_zz is the largest principal value in size of the electric field gradient at the nucleus, with the atoms at rest and no spin. η is that tensor's asymmetry, from 0 to 1, and near 1 the sign of C_Q means little. Q is 2.85783 for ²H, −25.58 for ¹⁷O, 772 for ¹¹⁵In, 107 for ⁷¹Ga and 122 for ⁶⁷Zn, in mb (Pyykkö, Mol. Phys. 116, 1328, 2018), the last good to 8%. The cores are frozen, so their polarisation is left out. The atoms described are any H, any hydroxyl's O, the nearest metal to any H on metal and, where electrons are trapped, the nearby metal or pair of metals whose spheres gain most s electrons in r²SCAN. Beside an H, those must also match the metals that hold the electrons in our DFT code. If that leaves no O or no metal, the most changed one is added, which is that within 4 Å whose 1s level the defect moves most, up or down. In, Ga and Zn count as bonded to O within 2.65, 2.35 and 2.5 Å, and to H within 2.45, 2.2 and 2.25, and H to O within 1.3.", "film's_making": "The film is modelled by 8 cubic, periodic and stoichiometric cells of 168 atoms, with no surface and no hydrogen of their own. A learned potential cooled each from a melt, at 270 K/ps from 1,900 to 700 K, at no pressure. r²SCAN relaxed the cells to zero pressure, though a cube keeps a shear stress of about 1 GPa, and aged them: it put a vacancy (neutral, and +2) or a proton at each O, or a hydride beside each metal atom, relaxed, undid that and relaxed again, and kept any form that was over 0.04 eV lower with no O–O or metal–metal bond. A wider search can still find lower ones. A sputtered or ALD film isn't made so, and its structure may differ.", "known_errors": "Against PySCF's r²SCAN with all electrons in 11 small molecules, the gradients at In, Ga and Zn were on average 10 to 12% too small with the usual potentials, and 2 to 4% with semicore ones, which free the next s and p shells. With either they were about 4% too small at O, and 3% too large at H. In four cells of amorphous InGaZnO₄, semicore potentials raised In's by 10%, Ga's by 9% and Zn's by 4%. No value here is corrected for that. In five defects' cells with the usual potentials, a cutoff of 600 eV or four k-points moved an element's in r²SCAN by under 1% on average. No larger cell was tried, and no second code has repeated a film.", "lab_check": "Against seven measured couplings of Zn, Ga and O in crystalline oxides and hydroxides, r²SCAN's median miss was 20%, which misses our bar of 15%, LAK's 20% and HSE06's 18%. r²SCAN's were 20 to 26% too small at three Ga, 43% at the one Zn, and up to 17% too large at three O. With semicore potentials, which we tried afterwards, its median miss was 18%. We found none at In or H, or in a film.", "series": "Quadrupole couplings: added H atoms in amorphous InGaZnO₄ (cooled at 270 K/ps)", "cell": {"name": "cell 2, site 153", "atoms_with_no_defect": "In24 Ga24 Zn24 O96", "side_Å": 13.05, "film's_density_g/cm³": 5.75}, "charge": "−1", "hydrogen_is": "H on metal", "atoms_within_4_Å_of_the_defect_or_described_below,_by_their_numbers_in_this_cell,_xyz_in_Å": "H 168: 0.00 0.00 0.00; Zn 65: -0.25 0.73 -1.39; Zn 54: 0.07 1.67 1.14; O 158: -0.79 -1.21 2.22; In 23: -2.40 -0.38 1.07; O 154: 2.05 -1.57 0.63; O 153: 0.17 2.60 -0.70; O 73: -2.04 -1.68 -0.55; O 129: -1.80 1.58 1.35; Ga 36: 0.61 -2.19 1.56; O 103: 1.78 1.27 1.82; O 162: 0.66 0.10 -3.00; Zn 57: -0.80 -2.38 -1.88; Ga 24: 2.88 -0.04 1.27; O 139: -2.09 0.88 -2.21; O 101: 0.35 -3.65 0.50; In 6: 2.12 -3.27 -0.80", "about_this_form": ["This form came from a search for H on metal, which usually isn't the lowest at this charge: in r²SCAN a hydroxyl beside a metal–metal bond is often lower.", "The film doesn't go back once this defect is undone, so its changes include a lasting rearrangement."], "nuclei": [{"nucleus": "²H of atom 168", "is": "an H on metal", "neighbours_(and_how_many_O_each_metal_has)": "Zn at 1.59 Å (3 O), Zn at 2.02 Å (4 O); nearest O at 2.65 and 2.66 Å", "C_Q_MHz": {"r²SCAN": 0.055, "LAK": 0.057, "HSE06": 0.056}, "η": {"r²SCAN": 0.26, "LAK": 0.26, "HSE06": 0.28}}, {"nucleus": "¹⁷O of atom 153", "is": "the most changed O within 4 Å", "neighbours_(and_how_many_O_each_metal_has)": "Ga at 1.87 Å (4 O), Zn at 2.04 Å (3 O), Zn at 2.06 Å (4 O), In at 2.18 Å (6 O)", "from_the_defect_Å": 2.69, "in_the_perfect_film": "Ga at 1.88 Å (4 O), Zn at 1.98 Å (4 O), Zn at 2.09 Å (4 O), In at 2.29 Å (6 O)", "moved_from_there_Å": 0.28, "in_the_perfect_film_in_r²SCAN": {"C_Q_MHz": 3.88, "η": 0.28}, "C_Q_MHz": {"r²SCAN": 3.45, "LAK": 3.24, "HSE06": 3.63}, "η": {"r²SCAN": 0.5, "LAK": 0.55, "HSE06": 0.48}}, {"nucleus": "⁶⁷Zn of atom 65", "is": "the nearest metal to an H on metal", "neighbours": "O at 1.95, 2.01 and 2.04 Å; H at 1.59 Å; nearest metal Zn at 2.71 Å", "from_the_defect_Å": 1.59, "in_the_perfect_film": "O at 1.97, 1.98, 1.99 and 2.02 Å; nearest metal Zn at 2.80 Å", "moved_from_there_Å": 0.22, "in_the_perfect_film_in_r²SCAN": {"C_Q_MHz": 13.0, "η": 0.72}, "C_Q_MHz": {"r²SCAN": -21.2, "LAK": -21.6, "HSE06": -22.6}, "η": {"r²SCAN": 0.65, "LAK": 0.65, "HSE06": 0.61}}], "other_atoms_within_4_Å": {"columns": "the atom (and its neighbours), its distance from the defect in Å, C_Q in MHz in the perfect film in r²SCAN, the same here in r²SCAN, LAK and HSE06, and η here in r²SCAN", "rows": ["Zn 54 (4 O and 1 H, was 4 O) 2.02 -38.1 -31.6 -31.8 -33.0 0.33", "O 158 (In2Ga) 2.65 3.93 4.52 4.09 4.82 0.26", "In 23 (6 O) 2.66 115 -253 -251 -269 0.19", "O 154 (InGa2) 2.66 4.62 5.56 5.19 5.78 0.45", "O 73 (In2Zn2) 2.71 4.35 -3.81 -3.59 -3.94 0.26", "O 129 (InZn2) 2.75 3.12 3.34 3.04 3.49 0.77", "Ga 36 (4 O) 2.76 -17.5 -16.3 -16.4 -17.1 0.84", "O 103 (InGaZn) 2.85 4.76 4.35 3.89 4.61 0.90", "O 162 (Zn4) 3.07 -2.81 -2.64 -2.48 -2.75 0.58", "Zn 57 (4 O, was 5 O) 3.14 -21.7 -25.7 -26.0 -27.2 0.37", "Ga 24 (4 O) 3.15 -21.2 -20.3 -20.4 -21.3 0.63", "O 139 (InGaZn2) 3.16 2.87 2.39 2.23 2.52 0.85", "O 101 (InGaZn, was InGaZn2) 3.70 2.94 4.00 3.69 4.22 0.46", "In 6 (6 O) 3.98 -192 -149 -147 -156 0.31"]}, "run_times": ["r²SCAN ground state, with core levels and field gradients, in VASP, 2 runs (168 to 169 atoms): 793 to 799 s each on 16 vCPUs (AMD EPYC).", "LAK ground state, with core levels and field gradients, in VASP (169 atoms): 1,668 s on 16 vCPUs (Intel Xeon).", "HSE06 ground state, with core levels and field gradients, in VASP (169 atoms): 3,943 s on 16 vCPUs (AMD EPYC)."]}